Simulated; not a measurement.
{"formula": "ScMgNiGa", "space_group": "F-43m", "property": "relaxed structure and formation energy", "method": {"name": "r²SCAN", "program": "dft", "known_error": "On alloys and other crystals with few anions or none in our tests, it missed measured formation enthalpies by 0.05 eV per atom and volumes by 1.5% on average. Its competing phases and elements may have used any of our builds. Put on one zero, their energies agreed within 0.13 meV per atom in nine of ten, but about one magnetic run in fifty ended in another state."}, "notes": ["A learned potential took the relaxation's first steps, and DFT finished it. No distortion of lower symmetry was looked for, except any that an order of spins or orbitals brings, so the crystal may be unstable against one.", "The hull is built from a list of measured and predicted phases of these elements, in the same method. Most of those were relaxed by a learned potential and then loosely by DFT, which in a few left the potential's cell as it was.", "In our tests the cohesive energies of 22 transition metals missed by 0.4 eV per atom on average, and a compound carries its elements' errors in proportion.", "The states at the Fermi level are averaged over about 0.1 eV.", "Our list of phases has no other structure of this formula, so none was compared."], "values": {"formation_energy_eV_per_atom": -0.384, "energy_above_hull_meV_per_atom": 126, "cohesive_energy_eV_per_atom": 3.69, "band_gap_eV": 0.0, "states_at_fermi_level_per_eV_per_atom": 0.58, "unenhanced_sommerfeld_coefficient_mJ_per_K2_per_mol_of_atoms": 1.37, "density_g_per_cm3": 5.06, "volume_Å3_per_atom": 16.2, "magnetic_order": "none", "dimensions_of_bonding": 3, "is_polar": false, "nearest_neighbours_Å": {"Mg–Ni": 2.76, "Sc–Ga": 2.76, "Sc–Ni": 2.76}, "neighbours": {"Sc": "4 Ni at 2.76 Å, 4 Ga at 2.76 Å and 6 Mg at 3.19 Å", "Mg": "4 Ni at 2.76 Å, 4 Ga at 2.76 Å and 6 Sc at 3.19 Å", "Ni": "4 Sc at 2.76 Å, 4 Mg at 2.76 Å and 6 Ga at 3.19 Å", "Ga": "4 Sc at 2.76 Å, 4 Mg at 2.76 Å and 6 Ni at 3.19 Å"}, "lowest_mixture_of_other_formulas": [{"formula": "ScNiGa", "space_group": "Pnma", "share_of_atoms": 0.75, "formation_energy_eV_per_atom": -0.68, "structure_is_by_analogy": true}, {"formula": "Mg", "share_of_atoms": 0.25}], "energy_above_that_mixture_meV_per_atom": 126}, "structure": {"cell": {"a": 6.377}, "sites": [["Sc", "4a", 0, 0, 0], ["Mg", "4b", 0.5, 0.5, 0.5], ["Ni", "4c", 0.25, 0.25, 0.25], ["Ga", "4d", 0.75, 0.75, 0.75]], "relaxed_in": "r²SCAN", "before_relaxation": {"source": "a calculated one from the Alexandria database", "space_group": "F-43m", "cell": {"a": 6.424}, "sites": [["Sc", "4a", 0, 0, 0], ["Mg", "4b", 0.5, 0.5, 0.5], ["Ni", "4c", 0.25, 0.25, 0.25], ["Ga", "4d", 0.75, 0.75, 0.75]]}}, "notes_on_the_results": {"notes": ["The formation energy is relative to hcp Sc (ferromagnetic in r²SCAN, unlike the real metal; the moments lower that metal by about 40 meV per Sc atom), hcp Mg, ferromagnetic fcc Ni and α-Ga.", "No lower state came from starting with parallel or opposed spins. The first, coarse run had moments, which died in the relaxation."]}, "run_times": {"relaxation_and_ground_state": ["The learned potential PET-OMat, first guess at the structure, which DFT may not use (4 atoms): 7 s on 4 vCPUs (Intel Xeon).", "r²SCAN single point, 7 runs: from 5 s (4 atoms, 8×8×8 k-mesh, light settings) to 23 s (8 atoms, 256 k-points, spin-polarised, light settings) on 4 vCPUs (Intel Xeon), summing to 77 s.", "r²SCAN relaxation, 3 runs (4 atoms, 4 steps): from 13 s (8×8×8 k-mesh, spin-polarised) to 18 s (15×15×15 k-mesh) on 4 vCPUs (Intel Xeon), summing to 45 s.", "r²SCAN single point with band energies (4 atoms, 9×9×9 k-mesh, bands at 132 k-points): 10 s on 4 vCPUs (Intel Xeon).", "Together these used 9.3 vCPU-minutes."]}}